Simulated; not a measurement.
{"formula": "Fe3Sb(PO4)4", "space_group": "Pm", "property": "magnetic moments under pressure", "method": {"name": "r²SCAN+U (U = 2.5 eV on Fe), from cells of slightly less and more volume with the shape and atoms relaxed, at 0 K", "program": "dft", "known_error": "In our tests of r²SCAN on three strongly magnetic metals, the net moment's fall with pressure was within 12% of the measured one in two of them, but three times too small in YFe₂, and in 29 crystals whose d ln m/d ln V was 1 or more, another meta-GGA found no magnetic order in half, and typically differed by a factor of two in the rest."}, "notes": ["The values leave out spin–orbit coupling.", "The remaining notes are on the crystal's structure and ground state.", "r²SCAN+U can choose the wrong magnetic order, or give one to a crystal that really has none."], "caution": "The crystal's structure or ground state is in some doubt; see the notes after the results.", "structure": {"cell": {"a": 4.868, "b": 5.973, "c": 9.956, "beta": 91.58}, "sites": [["Fe", "1a", 0, 0, 0], ["Fe", "1a", 0.391, 0, 0.5054], ["Fe", "1b", 0.5063, 0.5, 0.9547], ["Sb", "1b", 0.8834, 0.5, 0.4444], ["P", "1a", 0.5446, 0, 0.8254], ["P", "1a", 0.8392, 0, 0.3123], ["P", "1b", 0.0679, 0.5, 0.1276], ["P", "1b", 0.3242, 0.5, 0.6387], ["O", "1a", 0.1406, 0, 0.3468], ["O", "1a", 0.2385, 0, 0.8513], ["O", "1a", 0.5991, 0, 0.6774], ["O", "1a", 0.7892, 0, 0.1614], ["O", "1b", 0.1494, 0.5, 0.2775], ["O", "1b", 0.2901, 0.5, 0.7889], ["O", "1b", 0.6308, 0.5, 0.609], ["O", "1b", 0.7574, 0.5, 0.1088], ["O", "2c", 0.204, 0.2987, 0.0548], ["O", "2c", 0.1702, 0.3011, 0.5668], ["O", "2c", 0.6927, 0.2014, 0.8999], ["O", "2c", 0.6844, 0.199, 0.3817]], "relaxed_in": "r²SCAN+U (U = 2.5 eV on Fe)", "starting_structure": "a calculated one from the Materials Project"}, "values": {"log_moment_slope_with_log_volume": 0.45, "hydrostatic_bulk_modulus_GPa": 46.1}, "ground_state": {"method": "r²SCAN+U", "program": "dft", "energy_above_hull_meV_per_atom": 76, "magnetic_order": "antiferromagnetic", "kind_of_order_is_decided_in_this_method": false}, "notes_on_the_results": {"notes": ["With 2% less and more volume (steps of 0.02 in ln V), and the shape and atoms relaxed, in the same magnetic order, the pressure changes by +0.95 and −0.89 GPa, which is a bulk modulus of 46.1 GPa. Each 1% of volume changes a by 0.31%, b by 0.39% and c by 0.30%, and the angles too.", "The integral of the spin density's size, which is 0.57 μB per atom, changes by −0.86% when squeezed and by +0.92% when stretched, so d ln m/d ln V is 0.45.", "The remaining notes are on the crystal's structure and ground state.", "The magnetic order is undecided, since the lowest states are too close to rank with confidence.", "The ground state's Fermi level lies about 0.7 eV above a gap of about 0.9 eV, with 4 electrons between them for every 48 atoms.", "The crystal comes out as a metal with its U, which suits insulators: a U favours moments, and an order of charges or orbitals that would open a gap can be missed."]}, "run_times": {"this_property": ["r²SCAN+U relaxation in a fixed cell, 9 runs (48 atoms, 168 k-points, spin-polarised): from 4.5 min (4 steps) to 18 min (9 steps) on 16 vCPUs, summing to 88 min."]}}